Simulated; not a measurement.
{"formula": "Sc5Bi3N", "space_group": "P6_3/mcm", "property": "magnetic moments under pressure", "method": {"name": "r²SCAN, from cells of slightly less and more volume with the shape and atoms relaxed, at 0 K", "program": "dft", "known_error": "In our tests of r²SCAN on three strongly magnetic metals, the net moment's fall with pressure was within 12% of the measured one in two of them, but three times too small in YFe₂, and in 29 crystals whose d ln m/d ln V was 1 or more, another meta-GGA found no magnetic order in half, and typically differed by a factor of two in the rest."}, "notes": ["The values leave out spin–orbit coupling."], "caution": "The crystal's structure or ground state is in some doubt; see the notes after the results.", "values": {"log_moment_slope_with_log_volume": -1.47, "hydrostatic_bulk_modulus_GPa": 70.1}, "structure": {"cell": {"a": 8.617, "c": 5.969}, "sites": [["Sc", "4d", "1/3", "2/3", 0], ["Sc", "6g", 0.2023, 0, 0.25], ["Bi", "6g", 0.6026, 0, 0.25], ["N", "2b", 0, 0, 0]], "relaxed_in": "r²SCAN", "starting_structure": "a calculated one from the Alexandria database"}, "ground_state": {"method": "r²SCAN", "program": "dft", "energy_above_hull_meV_per_atom": 93, "magnetic_order": "antiferromagnetic", "kind_of_order_is_decided_in_this_method": false}, "notes_on_the_results": {"notes": ["With 2% less and more volume (steps of 0.02 in ln V), and the shape and atoms relaxed, in the same magnetic order, the pressure changes by +1.49 and −1.31 GPa, which is a bulk modulus of 70.1 GPa. Each 1% of volume changes a by 0.38% and c by 0.24%.", "The integral of the spin density's size, which is 0.06 μB per atom, changes by +2.44% when squeezed and by −3.46% when stretched, so d ln m/d ln V is −1.47.", "The remaining notes are on the crystal's structure and ground state.", "The magnetic order is undecided, since the lowest states are too close to rank with confidence. DFT often gives a metal weak moments that the real one lacks, so this one's may not be real."]}, "run_times": {"this_property": ["r²SCAN relaxation in a fixed cell, 7 runs (36 atoms, 180 k-points, spin-polarised): from 3.2 min (2 steps) to 8.6 min (3 steps) on 16 vCPUs (Intel Xeon), summing to 38 min."]}}